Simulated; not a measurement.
{"formula": "Zr2Au3Ga", "space_group": "Fmmm", "property": "optical response and colour of a metal", "method": {"name": "r²SCAN", "program": "dft", "known_error": "In our tests on 21 metals, its reflectance near 633 nm missed the measured one by 4 percentage points in the median, but by 19 to 28 in copper, TiN and AuAl₂, and in an earlier test by 38 in VN."}, "notes": ["The spectrum is that of independent particles, without local fields or spin–orbit coupling. The free electrons' damping isn't calculated, but taken as 0.1 eV. The transitions between bands are smeared by 0.1 eV, and their lifetimes, which would smooth peaks and dips, are left out.", "A reflectance is a flat surface's at normal incidence, and the colour is that of its mirror reflection in daylight. They and ε are means over polarisations. The film is free-standing and has that mean ε, and the sunlight is AM1.5G. The sphere is far smaller than the wavelength, and a value for a range is a mean over photon energy.", "r²SCAN puts the filled d bands of Au too high, so any transitions from them begin too low, in a true metal by some tenths of an eV.", "The lowest plasmon is taken as the first energy at which ε₁ rises through zero with an ε₂ under 2, or under 5 if that zero is sharp. The strongest peak of energy loss can lie far higher. Over 8 eV ε₁ often grazes zero, so the plasmon can be many eV wide, and another zero could have counted. Its energy hasn't been tested against measurement."], "values": {"unscreened_plasma_energy_of_free_electrons_eV": 5.02, "least_unscreened_plasma_energy_over_polarisations_eV": 3.13, "polarisation_of_plasmon_and_onset": "along a", "lowest_plasmon_eV": 13.16, "interband_onset_eV": null, "reflectance_percent": {"450 nm": 55, "550 nm": 60, "633 nm": 59, "650 nm": 59}, "permittivity_at_633_nm": {"ε1": -3.4, "ε2": 24}, "interband_ε2": {"0.5 eV": 53, "0.75 eV": 32, "1 eV": 27, "1.25 eV": 24, "1.5 eV": 24, "2 eV": 23, "3 eV": 12, "5 eV": 9.4}, "plasmonic_quality_−ε1/ε2_at_633_nm": 0.15, "colour_CIELAB": {"L*": 82, "a*": -1, "b*": 4, "C*": 5}, "sunlight_absorbed_by_an_opaque_piece_percent": 40, "daylight_through_a_10_nm_film_percent": 22, "width_of_hyperbolic_range_eV": 0.0, "absorption_of_a_small_sphere_in_water_um2_per_um3": {"400 to 700 nm": 14, "700 to 1350 nm": 4.7}, "mean_interband_ε2_from_800_to_2500_nm": 29}, "structure": {"cell": {"a": 5.929, "b": 9.23, "c": 16}, "sites": [["Zr", "8f", 0.25, 0.25, 0.25], ["Zr", "8g", 0.2454, 0, 0], ["Au", "8i", 0, 0, 0.1704], ["Au", "16m", 0, 0.2413, 0.4143], ["Ga", "8i", 0, 0, 0.3329]], "relaxed_in": "r²SCAN", "starting_structure": "a calculated one from the Alexandria database"}, "ground_state": {"method": "r²SCAN", "program": "dft", "energy_above_hull_meV_per_atom": 43, "magnetic_order": "none"}, "notes_on_the_results": {"notes": ["The free electrons' plasma energy is 5.02 eV (7.5 along a, 3.2 along b and 3.1 along c). The plasmon is given for light polarised along a, where the crystal conducts best. That polarisation's ε₁ first rises through zero at 4.86 eV, but with an ε₂ of 7.1 that is too damped to count as a plasmon. The lowest zero that is sharp, or has little loss, is the plasmon at 13.16 eV.", "For light polarised along a, the ε₂ of the transitions between bands is already over 1 at 0.3 eV, the lowest energy that is looked at, so no onset is given. A clear window, in which it stays under 1 just above the plasmon, is looked for only where the plasmon lies under 5 eV.", "At 633 nm, by axis, ε is −23 + 27i along a, 6.4 + 21i along b and 6.6 + 23i along c. Depending on the polarisation, it reflects 76% along a, 50% along b and 52% along c, a contrast of 26 points.", "The absorption of a small sphere of it in water has no strong, clear peak between 0.5 and 5 eV, but rises to 49 μm² per μm³ by 5 eV. The sphere's plasmon needs ε₁ near −3.5 and a small ε₂.", "From 0.92 eV to 4.28 eV, ε₁ is negative for one polarisation and positive for another, and that is the widest of several such stretches. But to count as hyperbolic it has to be larger in size than ε₂ in both, and no such range is 0.05 eV wide. Within that stretch it comes nearest at 1.50 eV, where ε is −18 + 33i along a, 8.9 + 21i along b and 10 + 19i along c."]}, "run_times": {"this_property": ["r²SCAN single point with independent-particle optics (12 atoms, 288 k-points, 144-point k-mesh for the optics, 183 bands, k·p interpolation between the k-points): 2.7 min on 4 vCPUs (AMD EPYC)."]}}